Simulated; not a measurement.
{"formula": "InAlSeS2", "space_group": "Cmc2_1", "property": "band gap under pressure", "method": {"name": "r²SCAN+rVV10, from cells of slightly less and more volume with the shape and atoms relaxed, at 0 K", "program": "dft", "known_error": "In our tests of r²SCAN on nine mostly stiff crystals without moments, the gap's dE/d ln V was on average 1.0 eV from the measured one and its dE/dP 7 meV per GPa, though a soft crystal's error per GPa can be many times that."}, "notes": ["Its molecules, chains or layers are only weakly bound to one another, so the modulus, and any slope per GPa, is rough.", "The remaining notes are on the crystal's structure and ground state.", "The gap in r²SCAN+rVV10 is typically 20 to 30% too narrow, by our tests."], "caution": "Some of these results are doubtful; see the notes after them.", "values": {"gap_slope_with_pressure_meV_per_GPa": 1.7, "gap_slope_with_log_volume_eV": -0.05, "least_direct_gap_slope_with_log_volume_eV": 0.33, "hydrostatic_bulk_modulus_GPa": 31.9}, "structure": {"cell": {"a": 3.845, "b": 19.583, "c": 6.201}, "sites": [["In", "4a", 0, 0.1683, 0], ["Al", "4a", 0, 0.3818, 0.0573], ["Se", "4a", 0, 0.0615, 0.7065], ["S", "4a", 0, 0.2799, 0.2392], ["S", "4a", 0, 0.3895, 0.7003]], "relaxed_in": "r²SCAN+rVV10", "starting_structure": "a calculated one, made by putting other elements into a structure from the Materials Project or the Crystallography Open Database and relaxing it with the learned potential PET-OMat"}, "ground_state": {"method": "r²SCAN+rVV10", "program": "dft", "energy_above_hull_meV_per_atom": 29, "band_gap_eV": 2.09, "magnetic_order": "none"}, "notes_on_the_results": {"notes": ["With 2% less and more volume (steps of 0.02 in ln V), and the shape and atoms relaxed, the pressure changes by +0.73 and −0.55 GPa, which is a bulk modulus of 31.9 GPa. Each 1% of volume changes a by 0.13%, b by 0.73% and c by 0.14%.", "The r²SCAN+rVV10 gap changes by +3 meV when squeezed and by +1 meV when stretched, so dE/d ln V is −0.05 eV and dE/dP is 1.7 meV per GPa. The two sides differ, so that slope is rough.", "The least direct gap changes by −5 meV when squeezed and by +8 meV when stretched, so its dE/d ln V is 0.33 eV and its dE/dP is −10.4 meV per GPa.", "A slope of under 1 eV in the volume is within the method's error, so even its sign is unsure."]}, "run_times": {"this_property": ["r²SCAN+rVV10 relaxation in a fixed cell, 8 runs (10 atoms, 200 k-points): from 12 s (1 step) to 35 s (6 steps) on 16 vCPUs, summing to 3.0 min.", "r²SCAN+rVV10 single point with band energies, 3 runs (10 atoms, 40 k-points, bands at 66 k-points): 9 to 11 s each on 16 vCPUs (AMD EPYC), summing to 30 s.", "Together these used 55 vCPU-minutes."]}}